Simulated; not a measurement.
{"formula": "KCrO3Cl", "space_group": "P2_1/c", "property": "Seebeck coefficient against doping and temperature", "of": {"carriers": "electrons"}, "method": {"name": "Boltzmann equation at a constant relaxation time, on HSE06's bands with spin–orbit coupling", "program": "The DFT code and BoltzTraP2 26.3.1", "known_error": "In our only tests with gaps over 1 eV in r²SCAN, on three oxides and TiCoSb, whose gaps reach 2.2 eV, it fell short of all 14 measured coefficients, typically by a third. Our tests had bands that were fitted to HSE06's levels at fewer k-points. Our checks add no k-points between the lines that a note describes, so a value can occasionally be off by several times what they show, above all where many bands cross near an edge, as in a supercell."}, "notes": ["Each mass is that of one parabolic band with as many electrons and the same conductivity or Seebeck coefficient.", "The values without an axis are for grains of all orientations side by side. In so low a symmetry the axes are the conductivity's principal ones, which are found anew at each doping and temperature.", "While one sign of carrier conducts, the coefficient depends on how the relaxation time changes with energy, and not on its length. The second set of values has scattering in proportion to the density of states, which in doped crystals missed measurements by more, nearly always falling short, and sometimes had the wrong sign.", "Doping only moves the Fermi level in the static crystal's bands, which is crude at 10²¹ per cm³. Phonon drag and polarons are left out, and whether the crystal can be so doped or so heated isn't calculated.", "The remaining notes are on the crystal's structure and ground state.", "In a chromate or an alkali metal's vanadate, the gap in r²SCAN can be too wide, as four were by 15 to 23% in our tests."], "caution": "Some of these results are doubtful; see the notes after them.", "structure": {"cell": {"a": 8.099, "b": 7.273, "c": 7.732, "beta": 93.12}, "sites": [["K", "4e", 0.1737, 0.1433, 0.141], ["Cr", "4e", 0.2214, 0.623, 0.1368], ["Cl", "4e", 0.4485, 0.7193, 0.6533], ["O", "4e", 0.0709, 0.7336, 0.619], ["O", "4e", 0.2089, 0.5026, 0.3087], ["O", "4e", 0.2213, 0.0105, 0.4726]], "relaxed_in": "r²SCAN", "starting_structure": "a measured one from the Crystallography Open Database"}, "values": {"net_doping_per_cm3": [1e+18, 1e+19, 1e+20, 1e+21], "seebeck_coefficient_microvolt_per_K": {"300 K": [-742, -543, -346, -159], "600 K": [-825, -627, -429, -233], "900 K": [-862, -664, -466, -268]}, "seebeck_coefficient_with_scattering_by_density_of_states_microvolt_per_K": {"300 K": [-688, -490, -292, -100], "600 K": [-780, -581, -383, -188], "900 K": [-831, -633, -435, -238]}, "seebeck_coefficient_by_axis_microvolt_per_K": {"best conducting": {"300 K": [-735, -537, -339, -148], "600 K": [-814, -616, -418, -221], "900 K": [-852, -653, -455, -257]}, "second": {"300 K": [-737, -538, -341, -156], "600 K": [-823, -624, -426, -231], "900 K": [-860, -662, -463, -268]}, "third": {"300 K": [-777, -578, -382, -203], "600 K": [-860, -661, -463, -267], "900 K": [-890, -691, -493, -292]}}, "conductivity_over_relaxation_time_1e18_per_ohm_m_s": {"300 K": [0.0023, 0.023, 0.22, 1.8], "600 K": [0.0011, 0.011, 0.11, 1.0], "900 K": [0.00074, 0.0074, 0.074, 0.7]}, "conductivity_over_relaxation_time_by_axis_1e18_per_ohm_m_s": {"best conducting": {"300 K": [0.0041, 0.041, 0.4, 3.3], "600 K": [0.0019, 0.019, 0.18, 1.7], "900 K": [0.0012, 0.012, 0.12, 1.1]}, "second": {"300 K": [0.0017, 0.017, 0.17, 1.3], "600 K": [0.00082, 0.0082, 0.081, 0.74], "900 K": [0.00054, 0.0054, 0.054, 0.51]}, "third": {"300 K": [0.001, 0.01, 0.098, 0.88], "600 K": [0.00066, 0.0066, 0.065, 0.62], "900 K": [0.00051, 0.0051, 0.051, 0.49]}}, "fermi_level_above_the_conduction_band_bottom_eV": {"300 K": [-0.17, -0.11, -0.05, 0.01], "600 K": [-0.41, -0.29, -0.17, -0.05], "900 K": [-0.66, -0.49, -0.31, -0.12]}, "conductivity_mass_in_electron_masses": {"300 K": [12, 12, 13, 15], "600 K": [25, 25, 26, 28], "900 K": [38, 38, 38, 40]}, "seebeck_mass_in_electron_masses": {"300 K": [6.8, 6.8, 6.8, 6.6], "600 K": [6.5, 6.5, 6.5, 6.4], "900 K": [5.8, 5.8, 5.8, 5.6]}, "highest_power_factor_over_relaxation_time_1e10_W_per_m_K2_s": {"300 K": 4.7, "600 K": 5.5, "900 K": 5.0}, "doping_at_that_power_factor_per_cm3": {"300 K": 7e+20, "600 K": 1e+21, "900 K": 1e+21}, "seebeck_coefficient_at_that_power_factor_microvolt_per_K": {"300 K": -185, "600 K": -233, "900 K": -268}, "gap_of_these_bands_eV": 4.35}, "ground_state": {"method": "r²SCAN", "program": "dft", "energy_above_hull_meV_per_atom": 9, "magnetic_order": "none"}, "notes_on_the_results": {"notes": ["The electrons are so heavy that they may hop rather than move in bands, which the calculation assumes.", "HSE06's levels were calculated at every k-point. A rough fit to them, from r²SCAN's bands, served only to choose the first of those k-points.", "The bands have a gap of 4.35 eV, against a gap of 3.10 eV in r²SCAN with spin–orbit coupling.", "Within 0.3 eV of their bottom, the conduction bands have minima at the zone-boundary point k = (0.5, 0, 0) (one valley), at the zone-boundary point k = (0.5, 0, −0.5) (one valley, 0.06 eV higher), at Γ (one valley, 0.10 eV higher), at Γ (one valley, 0.12 eV higher) and further off at other points. Here k is in the reciprocal axes of the conventional cell. Valleys with a barrier of under 15 meV between them count as one. Where two bands cross, the interpolation can make the crossing look like a valley.", "The sums count the calculated bands' states within 1.2 eV of the band edges, with BoltzTraP2's limit on the Fermi function's argument (fd._FD_XMAX) set to 60. For the second set, our script finds the mean squared velocity at each energy in bins of 0.005 meV, on up to eight randomly shifted k-meshes.", "BoltzTraP2 interpolated the bands from 124 k-points that symmetry leaves distinct, and misses further points near the edges by about 2 meV. The crystal's lattice planes lie up to 8.1 Å apart, so each k-point near a band edge was put on a line of 12 across the zone, at right angles to those planes. As a check, the sums were repeated with lines of half as many, and with a Fourier series that is smoother from one line to the next, each time with other random shifts. That changes the given tables of Seebeck coefficients and conductivities by 5% or less, with a coefficient's size taken as at least 86 μV/K and at most 500.", "The highest power factor is sought among the dopings of 10¹⁷ to 10²¹ per cm³ that give the coefficient the carriers' own sign, and leave the Fermi level within 0.5 eV of the gap. At 600 and 900 K it is still rising at one of those limits."]}, "run_times": {"this_property": ["r²SCAN+SOC single point with band energies, 4 runs (24 atoms, 24 k-points): from 14 s (bands at 5 k-points) to 40 s (bands at 36 k-points) on 16 vCPUs (AMD EPYC), summing to 99 s.", "Gaussian-process model of a hybrid's correction to the bands, 4 runs: 1 to 2 s each on 4 vCPUs (AMD EPYC), summing to 7 s.", "HSE06+SOC single point with band energies, 4 runs (24 atoms, 8 k-points, light settings): from 37 s (bands at 1 k-point) to 3.5 min (bands at 9 k-points) on 32 vCPUs, summing to 7.8 min.", "HSE06+SOC single point with band energies, 3 runs (24 atoms, 8 k-points, light settings): from 21 min (bands at 64 k-points) to 30 min (bands at 46 k-points) on 32 vCPUs (Intel Xeon), summing to 73 min.", "BoltzTraP2, band interpolation and Boltzmann transport, 3 runs (24 atoms): from 47 s (28 bands, 64 irreducible k-points) to 55 s (29 bands, 124 irreducible k-points) on 4 vCPUs (Intel Xeon), summing to 2.5 min.", "BoltzTraP2, band interpolation and search for valleys (24 atoms, 29 bands, 32 irreducible k-points): 4 s on 4 vCPUs (Intel Xeon).", "Together these used 44 vCPU-hours."]}}